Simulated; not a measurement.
{"formula": "Y3Cu2Zn4", "space_group": "C2/m", "property": "relaxed structure and formation energy", "method": {"name": "r²SCAN", "program": "dft", "known_error": "On alloys and other crystals with few anions or none in our tests, it missed measured formation enthalpies by 0.05 eV per atom and volumes by 1.5% on average. Its competing phases and elements may have used any of our builds. Put on one zero, their energies agreed within 0.13 meV per atom in nine of ten, but about one magnetic run in fifty ended in another state."}, "notes": ["A learned potential took the relaxation's first steps, and DFT finished it. No distortion of lower symmetry was looked for, except any that an order of spins or orbitals brings, so the crystal may be unstable against one.", "The hull is built from a list of measured and predicted phases of these elements, in the same method. Most of those were relaxed by a learned potential and then loosely by DFT, which in a few left the potential's cell as it was.", "In our tests the cohesive energies of 22 transition metals missed by 0.4 eV per atom on average, and a compound carries its elements' errors in proportion.", "The states at the Fermi level are averaged over about 0.1 eV.", "A label such as Y1 counts that element's sites, in the structure's order.", "The formation energy is relative to hcp Y (ferromagnetic in r²SCAN, unlike the real metal; the moments lower that metal by about 40 meV per Y atom), fcc Cu and hcp Zn.", "Our list of phases has no other structure of this formula, so none was compared."], "values": {"formation_energy_eV_per_atom": -0.362, "energy_above_hull_meV_per_atom": 22, "cohesive_energy_eV_per_atom": 3.25, "band_gap_eV": 0.0, "states_at_fermi_level_per_eV_per_atom": 0.78, "unenhanced_sommerfeld_coefficient_mJ_per_K2_per_mol_of_atoms": 1.85, "density_g_per_cm3": 6.24, "volume_Å3_per_atom": 19.39, "magnetic_order": "none", "dimensions_of_bonding": 3, "is_polar": false, "nearest_neighbours_Å": {"Cu–Zn": 2.5, "Y–Zn": 3.0, "Y–Cu": 3.02}, "neighbours": {"Y1": "8 Zn (2 at 3.00, 4 at 3.08 and 2 at 3.10 Å), 4 Cu at 3.02 Å and 2 Y at 3.54 Å", "Y2": "4 Cu (1 at 3.02, 2 at 3.08 and 1 at 3.14 Å), 8 Zn at 3.06 to 3.19 Å and 2 Y at 3.54 and 3.61 Å", "Cu": "3 Zn (2 at 2.50 and 1 at 2.51 Å) and 6 Y (3 at 3.02, 2 at 3.08 and 1 at 3.14 Å)", "Zn1": "2 Cu at 2.50 Å, 1 Zn at 2.52 Å and 6 Y at 3.00 to 3.10 Å", "Zn2": "1 Cu at 2.51 Å, 2 Zn at 2.53 Å and 6 Y at 3.08 to 3.19 Å"}, "lowest_mixture_of_other_formulas": [{"formula": "YZn2", "space_group": "Imma", "share_of_atoms": 0.667, "formation_energy_eV_per_atom": -0.453, "structure_is_by_analogy": true}, {"formula": "YCu2", "space_group": "Imma", "share_of_atoms": 0.333, "formation_energy_eV_per_atom": -0.244, "structure_is_from": "the Materials Project"}], "energy_above_that_mixture_meV_per_atom": 22}, "structure": {"cell": {"a": 10.415, "b": 4.334, "c": 8.312, "beta": 111.54}, "sites": [["Y", "2a", 0, 0, 0], ["Y", "4i", 0.3261, 0, 0.3426], ["Cu", "4i", 0.3981, 0, 0.7296], ["Zn", "4i", 0.0438, 0, 0.3774], ["Zn", "4i", 0.2772, 0, 0.9409]], "relaxed_in": "r²SCAN", "before_relaxation": {"source": "a calculated one from the Alexandria database", "space_group": "C2/m", "cell": {"a": 10.472, "b": 4.357, "c": 8.442, "beta": 111.86}, "sites": [["Y", "2a", 0, 0, 0], ["Y", "4i", 0.3253, 0, 0.3439], ["Cu", "4i", 0.3987, 0, 0.7305], ["Zn", "4i", 0.0418, 0, 0.3758], ["Zn", "4i", 0.2758, 0, 0.9386]]}}, "notes_on_the_results": {"notes": ["The relaxed crystal is itself among the listed phases, one from Alexandria.", "No lower state came from starting with parallel or opposed spins."]}, "run_times": {"relaxation_and_ground_state": ["The learned potential PET-MAD, first guess at the structure, which DFT may not use (9 atoms): 10 s on 4 vCPUs (Intel Xeon).", "r²SCAN single point, 4 runs (9 atoms): from 12 s (240 k-points, light settings) to 24 s (64 k-points, spin-polarised) on 4 vCPUs, summing to 63 s.", "r²SCAN single point, 9 runs: from 8 s (9 atoms, 192 k-points, spin-polarised, light settings) to 33 s (18 atoms, 120 k-points, spin-polarised, light settings) on 16 vCPUs (AMD EPYC), summing to 2.1 min.", "r²SCAN relaxation (9 atoms, 240 k-points, 5 steps): 13 s on 16 vCPUs (AMD EPYC).", "r²SCAN single point with band energies (9 atoms, 288 k-points, bands at 390 k-points): 14 s on 16 vCPUs (AMD EPYC).", "Together these used 46 vCPU-minutes."]}}